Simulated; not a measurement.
{"material": "amorphous ZnSnO₃", "defect": "Si in place of Zn", "method": "These results are calculated by density functional theory, in the hybrid HSE06 unless a key names another functional. The film is modelled by 6 periodic cells, with no surface, which were chosen from 8 for a low energy and a wide gap. First the learned potential PET-MAD-S 1.6 quenched them from the melt at about 60 K/ps, with springs to keep hot anions from pairing. r²SCAN then aged each by keeping whichever of over 100 local disturbances lowered it, and r²SCAN+rVV10 relaxed it to zero stress. Plain r²SCAN then relaxed its atoms once more. Each site is a random Zn atom of a cell. The film only relaxes about the defect, and isn't melted or annealed with it, so an impurity that was there during growth may be bonded otherwise. Our plane-wave PAW DFT code relaxed each charge at fixed volume and spin, first in r²SCAN (500 eV) from distorted starts and from the neighbouring charges' structures, and then in HSE06 (450 eV) from the best of those, at the k-point (¼, ¼, ¼), with Γ too for the band edges. Spin–orbit coupling and zero-point motion are left out. Charged cells have Kumagai and Oba's correction, and vertical levels that of Gake et al., both in our own code, with the film's dielectric constants from perturbation theory in r²SCAN, at Γ in one to three of its cells.", "known_error": "In our tests, mostly on vacancies, H and main-group guests in oxides and nitrides, a site's thermodynamic level in HSE06 moved by 0.05 eV in VASP at the same structures (root mean square), by 0.2 in a cell four times as large, and by 0.2 with 60% more starts, which moved a mean of six sites by 0.1. Most hardly moved, and a few by 1 eV or more. Those starts moved HSE06's vertical levels by 0.4 eV, and formation energies in both HSE06 and r²SCAN by 0.2, apart from two sites in Si₃N₄. Where we compared them, HSE06's gaps of such cells lay from about 1.5 eV under measured ones (SiO₂ and AlN) to about 1 over (Nb₂O₅), so whether a level near an edge is in a real film's gap isn't settled.", "check_against_measurements": "In HSE06, eleven vertical levels in amorphous oxides were 0.9 eV from measured absorption, photoemission and detrapping energies (root mean square), which misses our bar of 0.6, though an absorption also has the attraction that these leave out. The error in a change was 1.2 eV, against 2.1 for predicting none. HSE06's thermodynamic levels in two silicate glasses failed against redox potentials in melts: under 80% of pairs were in order, and changes were worse than predicting none. A melt compensates each charge and these cells don't, and the errors follow the defect's charge, by about 1 eV for each unit.", "definitions": "A level is the Fermi level at which two relaxed charges are equal in energy, whatever barrier lies between them. A vertical level keeps the atoms of its first charge, and has no attraction between electron and hole. Each method's edges are its own highest filled and lowest empty levels of the same cell with nothing added. They can be tail states, and they and the film's own traps can lie on the miscoordinated atoms that a fast quench leaves. U is the level at which a charge gains an electron less that at which it loses one. It is given only at sites where every carrier is on or beside the defect, and the spin on the Si changes in both steps with no bond between anions made or broken, so its mean needn't be the difference of the mean levels. A carrier counts as spread if under about half of it lies in a sphere of 15 atoms' volume. So small a cell can't hold a shallow, hydrogen-like state. A state with no unpaired electron is spin-restricted. Each method has its own state of each charge, which is the lowest that it found, except that one with a spread carrier has to be 0.7 eV lower to count, and one with a carrier trapped elsewhere 0.5 eV. Charges that weren't tried can be lower, as the film itself can trap further carriers. A bond is any contact within 0.45 Å of the covalent radii's sum that no third atom bridges at over 80°. Formation energies have the Fermi level at the method's own valence edge, and exchange atoms with Si and hcp Zn. They leave out what the glass itself gained, where undoing the defect shows a gain. If the Si held all the change, its formal valence would be the charge plus 2. An atom's spin or share is that in its Voronoi cell.", "charges_tried": ["+2", "+1", "0", "−1"], "site": "1 of 6", "place_angstrom": [2.87, 3.06, 3.32], "bonds_of_the_Zn_that_was_there_in_r2scan": "O at 1.97, O at 1.99, O at 2.10, O at 2.14 Å", "the_host_cells_atoms_by_number_of_bonds_in_r2scan": {"O": {"2": 1, "3": 37, "4": 25}, "Sn": {"4": 1, "5": 3, "6": 17}, "Zn": {"4": 13, "5": 8}}, "structure_before_relaxing_made_from_the_r2scan_host": {"lattice_angstrom": [[10.799, 0.252, 0.291], [0.252, 10.941, -0.074], [0.291, -0.074, 10.643]], "positions_angstrom": {"O1": [6.51, 0.92, 1.59], "O2": [8.51, 8.46, 8.79], "O3": [3.35, 7.03, 10.05], "O4": [1.83, 7.25, 5.17], "O5": [8.7, 5.5, 8.69], "O6": [9.95, 6.02, 1.6], "O7": [6.91, 10.3, 9.82], "O8": [4.83, 1.74, 10.33], "O9": [7.88, 2.51, 9.58], "O10": [3.38, 1.54, 7.78], "O11": [5.25, 3.6, 7.55], "O12": [9.6, 1.03, 5.96], "O13": [0.93, 9.76, 4.57], "O14": [3.6, 4.59, 0.73], "O15": [1.62, 7.01, 1.68], "O16": [9.94, 3.93, 10.55], "O17": [7.92, 3.6, 6.75], "O18": [5.85, 6.64, 6.92], "O19": [7.98, 9.49, 5.99], "O20": [0.37, 5.46, 3.86], "O21": [3.72, 10.07, 10.21], "O22": [7.04, 3.66, 1.33], "O23": [10.04, 3.41, 4.67], "O24": [1.67, 1.72, 10.28], "O25": [6.2, 4.75, 9.78], "O26": [8.6, 6.66, 6.14], "O27": [9.25, 11.02, 8.39], "O28": [8.6, 8.75, 1.28], "O29": [1.96, 3.29, 6.01], "O30": [10.8, 5.48, 7.01], "O31": [9.49, 2.58, 2.19], "O32": [4.8, 1.53, 5.27], "O33": [3.15, 5.47, 6.84], "O34": [3.21, 10.28, 5.42], "O35": [1.3, 3.38, 1.96], "O36": [5.71, 9.14, 1.21], "O37": [1.4, 10.39, 7.95], "O38": [10.59, 8.8, 6.87], "O39": [5.91, 4.59, 4.98], "O40": [3.18, 5.03, 4.1], "O41": [9.2, 10.91, 3.46], "O42": [5.79, 10.15, 3.89], "O43": [6.98, 7.64, 3.64], "O44": [5.98, 7.48, 9.57], "O45": [0.38, 8.91, 0.02], "O46": [1.98, 4.32, 9.0], "O47": [11.11, 6.68, 9.24], "O48": [5.64, 9.64, 7.41], "O49": [2.97, 8.11, 7.64], "O50": [1.06, 10.74, 1.96], "O51": [4.67, 7.82, 4.86], "O52": [1.94, 1.51, 4.16], "O53": [9.42, 0.45, 0.53], "O54": [4.78, 3.0, 2.86], "O55": [8.41, 5.19, 3.49], "O56": [4.76, 6.61, 2.02], "O57": [3.22, 8.94, 2.57], "O58": [7.09, 2.25, 4.18], "O59": [9.94, 8.42, 3.5], "O60": [6.85, 1.24, 7.35], "O61": [3.83, 0.55, 2.27], "O62": [10.58, 2.77, 7.88], "O63": [7.37, 6.58, 0.84], "Sn64": [2.48, 10.59, 3.38], "Sn65": [10.82, 4.52, 8.84], "Sn66": [9.68, 7.17, 7.73], "Sn67": [8.8, 1.93, 7.72], "Sn68": [8.12, 4.8, 10.51], "Sn69": [9.74, 9.96, 5.19], "Sn70": [7.51, 10.16, 7.87], "Sn71": [2.51, 0.41, 9.1], "Sn72": [6.2, 2.79, 5.97], "Sn73": [8.1, 1.92, 0.8], "Sn74": [10.1, 9.98, 1.9], "Sn75": [10.3, 4.42, 2.87], "Sn76": [1.59, 5.22, 5.44], "Sn77": [5.09, 10.94, 0.46], "Sn78": [5.5, 1.13, 3.38], "Sn79": [1.82, 8.97, 6.3], "Sn80": [7.45, 8.41, 10.55], "Sn81": [4.7, 6.2, 0.04], "Sn82": [5.17, 8.38, 2.98], "Sn83": [8.53, 7.08, 2.59], "Sn84": [4.56, 5.96, 5.49], "Zn85": [5.11, 9.93, 5.66], "Zn86": [2.45, 8.61, 0.64], "Zn87": [6.69, 4.13, 3.25], "Zn88": [0.41, 2.14, 5.58], "Zn89": [4.82, 8.05, 8.12], "Zn90": [9.0, 1.83, 4.1], "Zn91": [2.35, 6.45, 8.49], "Zn92": [0.93, 7.38, 3.45], "Zn93": [10.67, 10.22, 9.44], "Zn94": [3.22, 3.55, 7.62], "Zn95": [0.45, 1.55, 1.29], "Zn96": [11.11, 7.16, 0.51], "Zn97": [2.97, 1.35, 5.91], "Zn98": [5.0, 3.22, 0.96], "Zn99": [6.78, 5.19, 7.82], "Zn100": [5.9, 2.32, 8.89], "Zn101": [7.08, 7.7, 5.61], "Zn102": [2.95, 5.79, 2.3], "Zn103": [9.0, 4.88, 5.54], "Zn104": [2.08, 3.57, 0.09], "Si105": [2.87, 3.06, 3.32]}}, "gap_in_hse06_ev": 2.4, "gap_in_r2scan_ev": 1.2, "levels": [{"charges": "+2/+1", "above_valence_edge_in_hse06_ev": null, "below_conduction_edge_in_hse06_ev": null, "notes_on_hse06": ["Here there is no value, as a carrier is spread over the cell at charge +1."]}, {"charges": "+1/0", "above_valence_edge_in_hse06_ev": null, "below_conduction_edge_in_hse06_ev": null, "notes_on_hse06": ["Here there is no value, as a carrier is spread over the cell at charge +1."]}, {"charges": "0/−1", "above_valence_edge_in_hse06_ev": null, "below_conduction_edge_in_hse06_ev": null, "notes_on_hse06": ["Here there is no value, as a carrier is spread over the cell at charge −1."]}, {"charges": "+2/0", "above_valence_edge_in_hse06_ev": 2.76, "below_conduction_edge_in_hse06_ev": -0.36, "notes_on_hse06": ["Here it lies above the conduction edge, so charge 0 is at best metastable.", "Here a carrier lies mainly on the film's atoms beyond the defect's first neighbours at charge 0, in a trap that the film has anyway or that the defect made."]}], "states_in_hse06": [{"charge": "+2", "unpaired_electrons": 0, "lowest_of_the_charges_tried_at_fermi_levels": "throughout the gap", "formation_energy_in_r2scan_ev": -4.9, "correction_included_in_hse06_ev": 0.44, "bonds_of_the_added_Si": "O at 1.64, O at 1.64, O at 1.64, O at 1.70 Å", "unpaired_electrons_tried_in_either_method": [0], "starts": {"HSE06": 1, "r²SCAN": 6}, "largest_force_ev_per_angstrom": 0.02, "relaxed_positions_of_atoms_that_moved_over_0.15_angstrom": {"O3": [3.42, 7.12, 9.9], "O4": [2.09, 7.05, 5.01], "O9": [7.92, 2.59, 9.69], "O16": [9.98, 4.05, 10.65], "O17": [7.75, 3.64, 6.7], "O21": [3.83, 9.94, 10.06], "O29": [1.8, 3.07, 6.08], "O32": [4.74, 1.69, 5.21], "O33": [3.01, 5.29, 6.76], "O35": [1.4, 3.22, 1.95], "O37": [1.52, 10.13, 7.97], "O38": [10.7, 8.69, 6.77], "O39": [5.45, 4.85, 4.82], "O40": [2.74, 4.42, 3.8], "O49": [3.22, 7.86, 7.27], "O51": [4.78, 8.01, 4.89], "O52": [2.17, 1.64, 3.88], "O54": [4.23, 2.81, 2.57], "O58": [6.9, 2.48, 4.04], "O61": [3.85, 0.35, 2.2], "O62": [10.35, 2.81, 7.95], "Sn67": [8.59, 1.95, 7.81], "Sn72": [5.99, 3.13, 5.79], "Sn76": [1.52, 5.02, 5.37], "Sn79": [1.89, 8.89, 6.19], "Sn84": [4.37, 6.4, 5.87], "Zn87": [6.59, 4.49, 3.22], "Zn88": [0.14, 2.14, 5.78], "Zn89": [4.61, 8.44, 8.58], "Zn90": [8.81, 1.85, 4.15], "Zn95": [0.29, 1.45, 1.14], "Zn98": [5.04, 3.24, 0.71], "Zn100": [5.34, 1.85, 8.46], "Si105": [2.67, 2.96, 3.05]}}, {"charge": "+1", "unpaired_electrons": 1, "carriers": "some spread over the cell", "bonds_of_the_added_Si": "O at 1.64, O at 1.64, O at 1.64, O at 1.69 Å", "atoms_with_most_spin": [{"atom": "Sn73", "spin": 0.03, "from_the_added_atom_angstrom": 5.9, "bonds": "O at 2.01, O at 2.01, O at 2.01, O at 2.07, O at 2.17 Å"}], "other_minima": [{"uncorrected_energy_over_this_in_hse06_ev": 0.61, "unpaired_electrons": 1, "carriers": "some trapped elsewhere in the film"}], "unpaired_electrons_tried_in_either_method": [1], "starts": {"HSE06": 3, "r²SCAN": 11}, "largest_force_ev_per_angstrom": 0.01, "relaxed_positions_of_atoms_that_moved_over_0.15_angstrom": {"O3": [3.41, 7.13, 9.9], "O4": [2.09, 7.05, 5.01], "O16": [9.98, 4.04, 10.65], "O17": [7.75, 3.65, 6.69], "O21": [3.83, 9.94, 10.06], "O29": [1.8, 3.07, 6.08], "O32": [4.73, 1.7, 5.2], "O33": [3.01, 5.29, 6.76], "O35": [1.41, 3.22, 1.94], "O37": [1.51, 10.13, 7.96], "O38": [10.69, 8.69, 6.76], "O39": [5.45, 4.85, 4.82], "O40": [2.74, 4.42, 3.8], "O49": [3.22, 7.86, 7.27], "O51": [4.78, 8.02, 4.89], "O52": [2.17, 1.64, 3.88], "O54": [4.23, 2.82, 2.57], "O58": [6.9, 2.48, 4.04], "O61": [3.84, 0.35, 2.2], "O62": [10.36, 2.8, 7.96], "Sn67": [8.59, 1.95, 7.8], "Sn72": [5.99, 3.14, 5.79], "Sn76": [1.52, 5.02, 5.37], "Sn84": [4.37, 6.4, 5.87], "Zn87": [6.58, 4.5, 3.21], "Zn88": [0.14, 2.14, 5.78], "Zn89": [4.6, 8.46, 8.59], "Zn90": [8.81, 1.86, 4.14], "Zn95": [0.29, 1.45, 1.14], "Zn98": [5.04, 3.25, 0.71], "Zn100": [5.34, 1.86, 8.46], "Si105": [2.67, 2.96, 3.05]}}, {"charge": "0", "unpaired_electrons": 0, "carriers": "some trapped elsewhere in the film", "bonds_of_the_added_Si": "O at 1.59, O at 1.63, O at 1.64, O at 1.65 Å", "trapped_pairs": [{"what": "a pair of electrons", "mainly_on": [{"atom": "Sn75", "share": 0.38, "from_the_added_atom_angstrom": 4.1, "bonds": "O at 2.10, O at 2.16, O at 2.24, O at 2.47 Å"}]}], "other_minima": [{"uncorrected_energy_over_this_in_hse06_ev": 0.63, "unpaired_electrons": 2, "carriers": "some away from the defect"}], "unpaired_electrons_tried_in_either_method": [0, 2], "starts": {"HSE06": 3, "r²SCAN": 22}, "largest_force_ev_per_angstrom": 0.033, "relaxed_positions_of_atoms_that_moved_over_0.15_angstrom": {"O2": [8.96, 8.47, 9.16], "O3": [3.57, 7.11, 10.06], "O5": [8.97, 5.53, 8.88], "O6": [9.49, 6.19, 1.18], "O8": [4.82, 1.96, 10.39], "O9": [7.81, 2.31, 9.54], "O10": [3.24, 1.45, 7.73], "O14": [3.91, 4.63, 0.63], "O15": [1.55, 6.66, 1.74], "O16": [9.86, 3.7, 10.54], "O18": [5.96, 6.59, 6.79], "O20": [0.27, 5.46, 4.13], "O21": [3.87, 10.13, 9.92], "O22": [7.15, 3.76, 1.4], "O24": [1.61, 1.61, 10.18], "O25": [6.5, 4.84, 9.7], "O26": [8.6, 6.58, 6.45], "O27": [9.14, 10.98, 8.2], "O28": [8.43, 8.9, 1.42], "O30": [10.94, 5.41, 7.12], "O31": [9.47, 2.32, 2.19], "O32": [4.97, 1.52, 5.25], "O35": [2.11, 2.85, 1.78], "O36": [5.63, 9.27, 1.15], "O37": [1.21, 10.21, 7.99], "O40": [3.26, 5.19, 4.16], "O41": [9.05, 10.82, 3.57], "O42": [5.59, 10.16, 3.85], "O44": [6.11, 7.6, 9.44], "O45": [0.45, 8.83, 0.28], "O46": [2.09, 4.19, 9.06], "O47": [11.36, 6.63, 9.28], "O48": [5.51, 9.71, 7.4], "O50": [0.9, 10.85, 2.14], "O52": [2.34, 1.41, 3.94], "O53": [9.32, 0.29, 0.45], "O54": [4.6, 2.66, 2.86], "O55": [8.61, 5.37, 3.52], "O60": [6.88, 1.33, 7.18], "O61": [3.6, 0.53, 1.99], "O63": [7.05, 6.71, 0.88], "Sn64": [2.3, 10.39, 3.49], "Sn65": [10.92, 4.44, 8.97], "Sn66": [9.85, 7.14, 7.9], "Sn68": [8.34, 5.05, 10.74], "Sn69": [9.67, 10.02, 5.34], "Sn70": [7.3, 10.37, 7.75], "Sn71": [2.33, 0.31, 8.97], "Sn73": [8.21, 1.95, 0.71], "Sn75": [10.53, 4.45, 2.84], "Sn77": [5.1, 11.08, 0.32], "Sn78": [5.84, 1.05, 3.48], "Sn81": [4.98, 6.28, 0.03], "Zn85": [4.91, 9.61, 5.64], "Zn86": [2.38, 8.31, 0.8], "Zn87": [7.09, 4.22, 3.36], "Zn88": [0.34, 2.3, 5.76], "Zn89": [4.55, 8.55, 8.67], "Zn91": [2.53, 6.41, 8.53], "Zn93": [10.37, 10.02, 9.41], "Zn97": [3.14, 1.37, 5.82], "Zn98": [5.25, 3.33, 1.12], "Zn99": [7.15, 5.4, 7.74], "Zn100": [5.97, 2.86, 9.07], "Zn102": [3.06, 5.56, 2.27], "Zn103": [9.33, 5.02, 5.53], "Zn104": [2.59, 3.25, -0.11], "Si105": [3.14, 1.98, 2.63]}}, {"charge": "−1", "unpaired_electrons": 1, "carriers": "some spread over the cell", "bonds_of_the_added_Si": "O at 1.58, O at 1.63, O at 1.64, O at 1.65 Å", "atoms_with_most_spin": [{"atom": "Sn75", "spin": 0.03, "from_the_added_atom_angstrom": 4.1, "bonds": "O at 2.10, O at 2.17, O at 2.25, O at 2.48 Å"}], "unpaired_electrons_tried_in_either_method": [1], "starts": {"HSE06": 1, "r²SCAN": 18}, "largest_force_ev_per_angstrom": 0.018, "relaxed_positions_of_atoms_that_moved_over_0.15_angstrom": {"O2": [8.97, 8.46, 9.17], "O3": [3.57, 7.1, 10.07], "O5": [8.97, 5.53, 8.88], "O6": [9.49, 6.2, 1.17], "O8": [4.81, 1.97, 10.39], "O9": [7.81, 2.32, 9.53], "O10": [3.25, 1.45, 7.73], "O14": [3.91, 4.63, 0.63], "O15": [1.55, 6.66, 1.74], "O16": [9.87, 3.7, 10.55], "O18": [5.95, 6.59, 6.8], "O20": [0.26, 5.48, 4.14], "O21": [3.86, 10.12, 9.94], "O22": [7.15, 3.76, 1.4], "O24": [1.61, 1.62, 10.17], "O25": [6.51, 4.84, 9.7], "O26": [8.6, 6.57, 6.45], "O27": [9.13, 10.97, 8.19], "O28": [8.42, 8.9, 1.43], "O30": [10.94, 5.4, 7.12], "O31": [9.48, 2.32, 2.19], "O32": [4.98, 1.53, 5.24], "O35": [2.12, 2.84, 1.78], "O36": [5.63, 9.27, 1.15], "O37": [1.2, 10.21, 7.98], "O40": [3.25, 5.18, 4.16], "O41": [9.03, 10.82, 3.56], "O42": [5.58, 10.15, 3.85], "O44": [6.1, 7.6, 9.44], "O45": [0.45, 8.83, 0.28], "O46": [2.1, 4.19, 9.06], "O47": [11.36, 6.61, 9.29], "O48": [5.48, 9.74, 7.41], "O50": [0.9, 10.85, 2.14], "O52": [2.33, 1.42, 3.95], "O53": [9.33, 0.29, 0.44], "O54": [4.6, 2.65, 2.87], "O55": [8.61, 5.38, 3.53], "O58": [7.22, 2.35, 4.18], "O60": [6.88, 1.33, 7.17], "O61": [3.58, 0.52, 2.0], "O63": [7.04, 6.71, 0.88], "Sn64": [2.31, 10.39, 3.48], "Sn65": [10.93, 4.43, 8.97], "Sn66": [9.86, 7.13, 7.9], "Sn68": [8.35, 5.05, 10.73], "Sn69": [9.66, 10.01, 5.33], "Sn70": [7.28, 10.38, 7.75], "Sn71": [2.33, 0.3, 8.97], "Sn73": [8.22, 1.95, 0.7], "Sn75": [10.55, 4.46, 2.85], "Sn77": [5.09, 11.08, 0.33], "Sn78": [5.86, 1.04, 3.49], "Sn81": [4.98, 6.28, 0.03], "Zn85": [4.91, 9.61, 5.64], "Zn86": [2.38, 8.32, 0.8], "Zn87": [7.09, 4.23, 3.35], "Zn88": [0.35, 2.28, 5.75], "Zn89": [4.54, 8.55, 8.68], "Zn91": [2.53, 6.4, 8.53], "Zn93": [10.37, 10.02, 9.41], "Zn97": [3.15, 1.36, 5.82], "Zn98": [5.25, 3.33, 1.12], "Zn99": [7.15, 5.4, 7.74], "Zn100": [5.97, 2.87, 9.07], "Zn102": [3.06, 5.55, 2.26], "Zn103": [9.33, 5.01, 5.54], "Zn104": [2.62, 3.23, -0.12], "Si105": [3.14, 1.97, 2.63]}}]}